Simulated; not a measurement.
{"formula": "InGa2Sb3", "space_group": "Cc", "property": "point defect", "of": {"defect": "Ga vacancy", "site": ["Ga", "4a", 0.4995, 0.246, 0.9993]}, "method": {"name": "HSE06 supercell at one k-point, with the atoms held where r²SCAN+rVV10 left them after a search in PBEsol, and corrected for its size", "program": "VASP 6.6.1, with our DFT code for the band gap and the permittivities, and pydefect 0.10.1 for the correction", "known_error": "This sort of defect wasn't checked systematically, but donors' levels deeper than 0.1 eV were 0.3 eV from measured ones on average, and anion vacancies' 0.5 eV."}, "notes": ["Charges from +1 to −3 were calculated, in a supercell of 48 atoms whose images lie 11.7 Å apart. There, at one mean-value k-point, away from Γ, VASP relaxed 27 defect structures with PBEsol, and then, with r²SCAN+rVV10, the best at each charge that the defect held. A relaxation stops, often at its first step in the second functional, once it is predicted to gain under 4 meV more in the first or 8 meV in the second, and that gain is counted. One that runs out of steps may have up to 50 meV left. The size correction (after Kumagai and Oba) uses a static permittivity of 14.4 to 15.1 by axis, from our DFT code's perturbation theory with r²SCAN. That functional gives this crystal a direct gap of only 0.32 eV, so the permittivity is a rough one, from a coarse k-mesh that avoids the points of high symmetry. Of two sites it is on the one that is lowest at a charge of −3, by 0.03 eV in PBEsol. Its other charges were started only there, and on another site its levels may differ.", "The remaining notes are on the crystal's structure and ground state.", "The ground state's two gaps alone don't show whether spin–orbit coupling has inverted the bands.", "With spin–orbit coupling a gap in r²SCAN+rVV10 is usually too narrow, unless the bands are inverted, so it needn't be nearer the real one than the gap without."], "caution": "Some of these results are doubtful; see the notes after them.", "structure": {"cell": {"a": 7.64, "b": 13.249, "c": 7.629, "beta": 109.3}, "sites": [["In", "4a", 0, 0.0855, 0], ["Ga", "4a", 0.0002, 0.4168, -0.0002], ["Ga", "4a", 0.4995, 0.246, 0.9993], ["Sb", "4a", 0.3652, 0.4079, 0.1119], ["Sb", "4a", 0.3684, 0.2412, 0.6294], ["Sb", "4a", 0.3898, 0.0817, 0.1312]], "relaxed_in": "r²SCAN+rVV10", "starting_structure": "a calculated one from the Alexandria database"}, "values": {"host_band_gap_eV": 0.64, "stable_charges": null, "transition_levels": [{"charges": "+1/-3", "above_valence_band_eV": null, "below_conduction_band_eV": null}]}, "ground_state": {"method": "r²SCAN+rVV10", "program": "our DFT code", "energy_above_hull_meV_per_atom": 7, "magnetic_order": "none"}, "notes_on_the_results": {"notes": ["VASP then ran HSE06 on four of the defect's structures and on the perfect cell, with the atoms held. Those are the states that were stable in r²SCAN or might become so, and the hybrid hasn't tested any other charge. The valence-band top is the perfect cell's highest level, moved by r²SCAN's step from its k-point to the true top, and the gap of 0.6 eV is HSE06's by our DFT code. These values leave out spin–orbit coupling, which narrows the ground state's gap by 0.22 eV.", "A carrier that is widely spread in r²SCAN isn't shown to be localised in the hybrid. In so small a cell its exchange with itself and the size correction then make its level too deep, so that isn't settled.", "As the Fermi level rises through the gap, the defect's charge seems to go from +1 to −3. (+1/−3) isn't settled, and came out 0.40 eV above the valence-band top and 0.25 eV below the conduction-band bottom. It takes more than one electron at once (negative U), and there the charge 0 lies 0.15 eV higher, −1 lies 0.52 eV higher and −2 lies 0.27 eV higher by a hydrogen-like estimate.", "Counting from the valence-band top, the study from r²SCAN+rVV10's energies, in the same gap, has (+1/0) at 0.17 eV; (0/−3) at 0.18 eV. Not all of that study's levels are settled.", "At a charge of −3, its 4 nearest Sb (at first 2.65 Å away) move by 0.2 to 0.5 Å inwards. At a charge of +1, one Sb atom nearby moves 2.1 Å, into the empty site, and then has 3 Sb at 2.91 to 2.94 Å and 1 In at 3.54 Å.", "At a charge of −1 or above, the vacancy's holes can bond the anions around it in many ways. So further starting structures brought those anions together, or moved one towards the empty site. The most promising new structures, if any, were also relaxed in r²SCAN+rVV10, and count where it finds them clearly lower. A still lower one isn't ruled out. That near the conduction-band bottom, and at so high a charge, (+1/−3) may not lie in the gap at all, given the error of the correction for the cell's size.", "At a charge of +1 it has in effect become Sb on Ga's site beside a vacancy of Sb. No barrier to that change was calculated, so a plain vacancy may persist, with other levels. Only the nearest neighbours are listed, so longer bonds may be left out.", "The remaining notes are on the crystal's structure and ground state.", "In r²SCAN+rVV10, a gap as narrow as this crystal's is often half the real one, or less."]}, "run_times": {"this_property": ["Our DFT code, r²SCAN single point, 2 runs (12 atoms): 6 s (3×3×3 k-mesh) and 38 s (5×5×5 k-mesh) on 4 vCPUs.", "Our DFT code, r²SCAN single point with band energies, 4 runs (12 atoms, 4×4×4 k-mesh): from 13 s (bands at 4 k-points) to 68 s (bands at 94 k-points) on 4 vCPUs, summing to 1.9 min.", "Our DFT code, HSE06 single point with band energies (12 atoms, 36 k-points, bands at 1 k-point): 3.6 min on 16 vCPUs (Intel Xeon).", "Our DFT code, r²SCAN DFPT permittivity and Born charges with their ground state (12 atoms, 3×3×3 k-mesh): 8.5 min on 4 vCPUs (AMD EPYC 9R45).", "Our DFT code, r²SCAN DFPT Γ-point phonons with their ground state (12 atoms, 3×3×3 k-mesh): 3.0 min on one H100 GPU.", "pydefect, finite-size charge corrections, 31 runs: 2 to 3 s each on 4 vCPUs (AMD EPYC), summing to 78 s.", "Its runs, timed or not, include those on the perfect crystal, and the semilocal search for the defect's structures."]}}